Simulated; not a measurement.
{"formula": "Zr3TiN4", "space_group": "R-3m", "property": "relaxed structure and formation energy", "method": {"name": "r²SCAN", "program": "dft", "known_error": "On compounds other than oxides and halides in our tests, it missed measured formation enthalpies by 0.06 eV per atom and volumes by 1.6% on average. Its competing phases and elements may have used one too. Put on one zero, their energies agreed within 0.13 meV per atom in nine of ten, but about one magnetic run in fifty ended in another state."}, "notes": ["A learned potential took the relaxation's first steps, and DFT finished it. No distortion of lower symmetry was looked for, except any that an order of spins or orbitals brings, so the crystal may be unstable against one.", "The hull is built from a list of measured and predicted phases of these elements, in the same method. Most of those were relaxed by a learned potential and then loosely by DFT, which in a few left the potential's cell as it was.", "In our tests the cohesive energies of 22 transition metals missed by 0.4 eV per atom on average, and a compound carries its elements' errors in proportion.", "The states at the Fermi level are averaged over about 0.1 eV.", "A label such as Zr1 counts that element's sites, in the structure's order.", "The formation energy is relative to ω-Zr (lower in r²SCAN than its usual form), ω-Ti (lower in r²SCAN than its usual form) and N₂ molecules.", "Our list of phases has no other structure of this formula, so none was compared."], "values": {"formation_energy_eV_per_atom": -1.902, "energy_above_hull_meV_per_atom": 48, "cohesive_energy_eV_per_atom": 7.02, "band_gap_eV": 0.0, "states_at_fermi_level_per_eV_per_atom": 0.34, "unenhanced_sommerfeld_coefficient_mJ_per_K2_per_mol_of_atoms": 0.8, "density_g_per_cm3": 6.86, "volume_Å3_per_atom": 11.43, "magnetic_order": "none", "dimensions_of_bonding": 3, "is_polar": false, "nearest_neighbours_Å": {"Ti–N": 2.19, "Zr–N": 2.27}, "neighbours": {"Zr1": "6 N at 2.28 Å and 12 Zr (6 at 3.19 and 6 at 3.26 Å) [ZrN₆ octahedron]", "Zr2": "6 N (3 at 2.27 and 3 at 2.28 Å), 3 Ti at 3.11 Å and 9 Zr (6 at 3.19 and 3 at 3.26 Å) [ZrN₆ octahedron]", "Ti": "6 N at 2.19 Å, 6 Zr at 3.11 Å and 6 Ti at 3.19 Å [TiN₆ octahedron, angles 86 to 94°]", "N1": "3 Ti at 2.19 Å and 3 Zr at 2.27 Å", "N2": "6 Zr at 2.28 Å"}, "lowest_mixture_of_other_formulas": [{"formula": "ZrN", "space_group": "P6_3/mmc", "share_of_atoms": 0.75, "formation_energy_eV_per_atom": -1.953, "structure_is_from": "our own calculations"}, {"formula": "TiN", "space_group": "Fm-3m", "share_of_atoms": 0.25, "formation_energy_eV_per_atom": -1.943, "structure_is_from": "the Materials Project"}], "energy_above_that_mixture_meV_per_atom": 48}, "structure": {"cell": {"a": 3.188, "c": 31.149}, "sites": [["Zr", "3a", 0, 0, 0], ["Zr", "6c", 0, 0, 0.2471], ["Ti", "3b", 0, 0, 0.5], ["N", "6c", 0, 0, 0.1288], ["N", "6c", 0, 0, 0.3766]], "relaxed_in": "r²SCAN", "before_relaxation": {"source": "a calculated one from the Alexandria database", "space_group": "R-3m", "cell": {"a": 3.212, "c": 31.302}, "sites": [["Zr", "3a", 0, 0, 0], ["Zr", "6c", 0, 0, 0.2468], ["Ti", "3b", 0, 0, 0.5], ["N", "6c", 0, 0, 0.1291], ["N", "6c", 0, 0, 0.3767]]}}, "notes_on_the_results": {"notes": ["Through its 6 N, Zr1 shares edges with 12 Zr, and corners with 6 Zr (Zr–N–Zr 180°). Through its 6 N, Zr2 shares edges with 9 Zr and 3 Ti, and corners with 3 Zr (Zr–N–Zr 180°) and 3 Ti. Through its 6 N, Ti shares edges with 6 Zr and 6 Ti, and corners with 6 Zr.", "The ZrN in the mixture lies 16 meV per atom below a measured form, which is in space group Fm-3m (COD 1538058).", "No lower state came from starting with parallel or opposed spins. The first, coarse run had moments, which died in the relaxation."]}, "run_times": {"relaxation_and_ground_state": ["The learned potential PET-MAD, first guess at the structure, which DFT may not use (8 atoms): 12 s on 4 vCPUs (AMD EPYC).", "r²SCAN single point, 10 runs: from 4 s (8 atoms, 512 k-points, light settings) to 36 s (16 atoms, 256 k-points, spin-polarised, light settings) on 4 vCPUs, summing to 2.6 min.", "r²SCAN relaxation, 2 runs (8 atoms, 432 k-points, spin-polarised, 5 steps): 14 to 15 s each on 4 vCPUs (Intel Xeon).", "r²SCAN single point with band energies (8 atoms, 432 k-points, bands at 276 k-points): 20 s on 4 vCPUs (Intel Xeon Platinum 8375C).", "Together these used 15 vCPU-minutes."]}}